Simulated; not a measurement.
{"formula": "NaPu4Cl10", "space_group": "I4/m", "property": "magnetic ground state among collinear orders", "method": {"name": "r²SCAN+U (U = 1 eV on Pu)", "program": "dft", "known_error": "Our tests don't give its error for the magnetic order of a compound of Np or Pu, and it can choose the wrong order, or give one to a crystal that really has none."}, "notes": ["The moments are spins alone, and a site's is that within a sphere whose radius is about 0.4 of its atom's shortest bond.", "The values with spin–orbit coupling rest on a further run, with no atom moved and the spins started along c. All the others leave it out. A small change in an actinide's spin doesn't show that the coupling matters little.", "The polarisation is averaged over about 0.1 eV.", "In our tests, r²SCAN+U put plutonium's dihalides, Pu₂Cl₅ and Pu₂Br₅ 40 to 110 meV per atom below mixtures of the metal and the trihalide. That is doubtful, since a study of the phase diagram of Pu and PuCl₃ found no lower chloride (Los Alamos report LADC-5728).", "The moments on plutonium are the spins alone, without the orbital moment, which opposes the spin and is usually as large or larger. The real moments on plutonium, and their order, may be quite different, and in many such metals they vanish. With five 5f electrons plutonium's real moment is about 1 μB at most, and with six it is zero, so a larger spin here doesn't mean a larger real moment."], "caution": "Some of these results are doubtful; see the notes after them.", "values": {"magnetic_order": "ferromagnetic", "kind_of_order_is_decided_in_this_method": false, "net_moment_μB_per_formula_unit": 23.0, "magnetisation_T": 0.66, "site_moments_μB": {"Pu": 5.39}, "spin_polarisation_at_fermi_level_percent": 100, "whole_band_gap_of_the_insulating_spin_eV": 5.91, "with_spin_orbit": {"sizes_of_spin_moments_μB": {"Pu": 5.24}, "net_spin_moment_μB_per_formula_unit": 22.49}, "without_it_on_the_same_k_points": {"sizes_of_spin_moments_μB": {"Pu": 5.39}, "net_spin_moment_μB_per_formula_unit": 23.0}, "list_of_orders": [{"order": "parallel spins", "energy_meV_per_magnetic_atom": 0}, {"order": "spins opposed in 1/4 of the Pu–Pu pairs at 4.80 Å, 3/4 at 4.83 Å and none at 4.89 Å", "energy_meV_per_magnetic_atom": 3.8}, {"order": "spins opposed in none of the Pu–Pu pairs at 4.80 Å, half at 4.83 Å and half at 4.89 Å", "energy_meV_per_magnetic_atom": 5.7}, {"order": "spins opposed in 1/4 of the Pu–Pu pairs at 4.80 Å, 1/4 at 4.83 Å and none at 4.89 Å", "energy_meV_per_magnetic_atom": 5.7}, {"order": "spins opposed in all of the Pu–Pu pairs at 4.80 Å, all at 4.83 Å and none at 4.89 Å", "energy_meV_per_magnetic_atom": 10.4}]}, "structure": {"cell": {"a": 10.863, "c": 6.869}, "sites": [["Na", "2a", 0, 0, 0], ["Pu", "8h", 0.2034, 0.3977, 0], ["Cl", "4d", 0, 0.5, 0.25], ["Cl", "16i", 0.0995, 0.2025, 0.2516]], "relaxed_in": "r²SCAN+U (U = 1 eV on Pu)", "starting_structure": "a calculated one from the Alexandria database"}, "ground_state": {"method": "r²SCAN+U", "program": "dft", "energy_above_hull_meV_per_atom": 0}, "notes_on_the_results": {"notes": ["By their coarse meshes of k-points, the list's energies can be several meV off.", "The lowest calculated mixture of competing phases rests on the fitted energy of Pu, with which that metal's compounds can be off by 1 eV for each of its atoms. Alloys and other metal-rich compounds of Pu are left out in r²SCAN+U, and one of them might lower the mixture.", "The magnetic order is undecided, since the lowest states are too close to rank with confidence. One of them has opposed spins and no net moment, and the values are for another.", "This is the lowest state found from 35 collinear starts. The list's distances and energies, per Pu, are from rougher runs with fewer k-points, on the structure relaxed from parallel spins. With the two compared states relaxed and with the full k-points, the best other state lies 3.7 meV per Pu higher. The list leaves out further states, from +6.0 up.", "In its magnetic order, a distortion strains the crystal by up to 0.6%, which is averaged out in the structure that is given. Before that averaging, half of Pu has 8 Cl at 2.95 to 3.02 Å and half has 8 Cl at 2.93 to 3.02 Å.", "The electrons with a U may settle in several states, and this is the lowest that a search found in this cell.", "The ground state's Fermi level lies about 0.1 eV below a gap of about 0.8 eV, with 1 hole between them for every 15 atoms. It is a half-metal, with its gap in the minority spin.", "The crystal comes out as a metal with its U, which suits insulators: a U favours moments, and an order of charges or orbitals that would open a gap can be missed."]}}